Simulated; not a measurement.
{"formula": "Cu3NiCl8", "space_group": "C2/m", "property": "Bader charges", "method": {"name": "r²SCAN+U+rVV10 (U = 3 eV on Cu and 2.4 eV on Ni), with Bader's analysis of the density", "program": "our DFT code", "known_error": "In our tests on over 100 crystals, our DFT code's and VASP's mean charges of an element differed by 0.01 e in the median, and by about 0.3 e at most, in perchlorates, where our DFT code's match a calculation with all the electrons."}, "notes": ["Sites are numbered by element in the order of the structure's list, and are given only where an element's atoms differ by 0.05 e or more.", "A Bader charge is not an oxidation state: in a salt it's usually smaller, and in an alloy it also counts how the atoms share the space.", "Our own script averages the atoms' charges, and gives any maximum of the density on a bond between two like atoms of a non-metal or metalloid to those atoms.", "The remaining notes are on the crystal's structure and ground state.", "In our tests on five chlorides and bromides, the gap in r²SCAN with a U was up to 1.5 eV too narrow.", "r²SCAN+U+rVV10 can choose the wrong magnetic order, or give one to a crystal that really has none.", "Where Cu is beyond divalent, the gap and the moments can be false: r²SCAN with a U gave both to LaCuO₃, whose films are paramagnetic metals (Wang et al., arXiv:2504.07369, 2025)."], "values": {"mean_charges_e": {"Cu": 1.02, "Ni": 1.16, "Cl": -0.53}, "charges_of_unlike_sites_e": {"Cl1": -0.5, "Cl2": -0.5, "Cl3": -0.55}, "mean_basin_volumes_Å3": {"Cu": 10.6, "Ni": 10.1, "Cl": 25.5}}, "structure": {"cell": {"a": 12.853, "b": 6.697, "c": 6.822, "beta": 123.15}, "sites": [["Cu", "2a", 0, 0, 0], ["Cu", "4e", 0.25, 0.25, 0], ["Ni", "2b", 0, 0.5, 0], ["Cl", "4i", 0.2604, 0, 0.2373], ["Cl", "4i", 0.2664, 0, 0.7786], ["Cl", "8j", 0.0052, 0.2425, 0.2416]], "relaxed_in": "r²SCAN+U+rVV10 (U = 3 eV on Cu and 2.4 eV on Ni)", "starting_structure": "a calculated one from the Alexandria database"}, "ground_state": {"method": "r²SCAN+U+rVV10", "program": "our DFT code", "energy_above_hull_meV_per_atom": 16, "magnetic_order": "antiferromagnetic"}, "run_times": {"this_property": ["Our DFT code, r²SCAN+U+rVV10 single point with Bader charges (24 atoms, 98 k-points, spin-polarised): 72 s on 16 vCPUs (Intel Xeon)."]}}